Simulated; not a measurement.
{"formula": "RbKPb2Sb2", "space_group": "P3m1", "property": "refractive index and optical absorption", "method": {"name": "r²SCAN with spin–orbit coupling, by independent particles, with the shift that would give HSE06's gap without the coupling, and without excitons, local fields or phonons", "program": "dft", "known_error": "In our tests it missed 15 measured gaps of compounds of Tl, Pb or Bi by 0.4 eV on average, mostly too low, and eight refractive indices were 4% too high."}, "notes": ["Each transition is smeared by 0.1 eV, which limits how well an onset is placed.", "The remaining notes are on the crystal's structure and ground state.", "The ground state's two gaps alone don't show whether spin–orbit coupling has inverted the bands.", "Without spin–orbit coupling, the gap in r²SCAN+rVV10 of a compound of Pb, Bi or Po can be far wider than the real one, as it is in PbTe and Bi₂Te₃.", "With spin–orbit coupling a gap in r²SCAN+rVV10 is usually too narrow, unless the bands are inverted, so it needn't be nearer the real one than the gap without."], "caution": "Some of these results are doubtful; see the notes after them.", "structure": {"cell": {"a": 4.553, "c": 12.855}, "sites": [["Rb", "1a", 0, 0, 0], ["K", "1b", "1/3", "2/3", 0.5007], ["Pb", "1c", "2/3", "1/3", 0.2122], ["Pb", "1c", "2/3", "1/3", 0.6982], ["Sb", "1a", 0, 0, 0.3245], ["Sb", "1b", "1/3", "2/3", 0.8102]], "relaxed_in": "r²SCAN+rVV10", "starting_structure": "a calculated one from the Open Quantum Materials Database"}, "values": {"refractive_index_at_long_wavelengths": 3.79, "electronic_permittivity": 14.4, "refractive_index_at_589_nm": 3.68, "refractive_index_at_589_nm_by_polarisation": {"across c": 4.03, "along c": 2.89}, "birefringence_at_long_wavelengths": 0.932, "birefringence_at_589_nm": 1.145, "abbe_number": null, "onset_of_direct_absorption_at_1_per_μm_eV": 0.36, "onset_above_band_gap_eV": 0.05, "onset_of_direct_absorption_at_10_per_μm_eV": 1.24, "direct_absorption_at_589_nm_per_μm": 28, "efficiency_of_an_ideal_solar_cell_0.5_μm_thick_by_direct_absorption_percent": 5.2}, "ground_state": {"method": "r²SCAN+rVV10", "program": "dft", "energy_above_hull_meV_per_atom": 1, "magnetic_order": "none"}, "notes_on_the_results": {"notes": ["Every transition is moved up by 0.10 eV, which without the coupling would make the least direct gap 0.82 eV, as in HSE06. The coupling narrows r²SCAN's least direct gap by 0.46 eV, to 0.27 eV, which the shift makes 0.36 eV. It narrows r²SCAN's band gap by 0.33 eV, and the same change turns the 0.64 eV in HSE06 into 0.31 eV.", "Up to 7 eV, the mean ε₂, smoothed by 0.1 eV, has peaks of 13 at 2.5 eV and 14 at 3.3 eV.", "Light of 589 nm lies above the direct gap, so the index there is the real part of a complex one, which we haven't tested and which can change fast with the wavelength. The mean index doesn't rise from 656 nm to 486, where it is 3.61 and 3.31, so it has no Abbe number.", "Sunlight (AM1.5G) offers 68.8 mA/cm² above the band gap of 0.31 eV, of which a film 500 nm thick on a mirror, with no reflection at its front, absorbs 66.0 by direct transitions. With only the radiative loss of a perfect absorber with that gap, a film's efficiency would be 5.2%.", "Without the coupling, by the same functional and shift, absorption would reach 1 per μm at 0.82 eV, which is 0.18 eV above its band gap of 0.64 eV; at 589 nm the absorption would be 34 per μm and the index 3.95; a film's efficiency would be 17.6%.", "The coupling could be strong enough here to have inverted the bands, which this crystal's symmetry wouldn't show. If it has, this isn't an ordinary insulator's spectrum."]}, "run_times": {"this_property": ["r²SCAN single point, 2 runs (6 atoms): 6 s (50 k-points) and 14 s (192 k-points) on 4 vCPUs (Intel Xeon).", "r²SCAN single point with band energies, 5 runs (6 atoms, 144 k-points): from 6 s (bands at 15 k-points) to 26 s (bands at 70 k-points) on 4 vCPUs, summing to 64 s.", "HSE06 single point with band energies (6 atoms, 72 k-points, bands at 3 k-points): 32 s on 16 vCPUs (Intel Xeon).", "r²SCAN+SOC single point with band energies (6 atoms, 72 k-points, with a search for the band edges over many further k-points): 13 s on 16 vCPUs (Intel Xeon).", "r²SCAN+SOC ground state and band symmetries (6 atoms, 72 k-points): 21 s on 16 vCPUs (Intel Xeon).", "r²SCAN+SOC single point with independent-particle optics (6 atoms, 225 k-points, 6,075-point k-mesh for the optics, 156 bands): 6.3 min on 16 vCPUs (Intel Xeon).", "r²SCAN single point with independent-particle optics (6 atoms, 225 k-points, 6,075-point k-mesh for the optics, 78 bands): 90 s on 16 vCPUs (Intel Xeon).", "r²SCAN single point with independent-particle optics (6 atoms, 144 k-points, 78 bands, k·p interpolation between the k-points): 34 s on 4 vCPUs (Intel Xeon).", "Together these used 2.5 vCPU-hours."]}}